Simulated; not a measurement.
{"formula": "Sr3GdRhO6", "space_group": "R-3c", "property": "relaxed structure and formation energy", "method": {"name": "r²SCAN", "program": "dft", "known_error": "On oxides and halides in our tests, it missed measured formation enthalpies by 0.07 eV per atom and volumes by 1% on average. Its competing phases and elements may have used any of our builds. Put on one zero, their energies agreed within 0.13 meV per atom in nine of ten, but about one magnetic run in fifty ended in another state."}, "notes": ["A learned potential took the relaxation's first steps, and DFT finished it. No distortion of lower symmetry was looked for, except any that an order of spins or orbitals brings, so the crystal may be unstable against one.", "The hull is built from a list of measured and predicted phases of these elements, in the same method. Most of those were relaxed by a learned potential and then loosely by DFT, which in a few left the potential's cell as it was.", "In our tests the cohesive energies of 22 transition metals missed by 0.4 eV per atom on average, and a compound carries its elements' errors in proportion.", "Our list of phases has no other structure of this formula, so none was compared.", "The gap in r²SCAN is typically 20 to 30% too narrow, by our tests.", "r²SCAN can choose the wrong magnetic order, or give one to a crystal that really has none."], "caution": "Some of these results are doubtful; see the notes after them.", "values": {"formation_energy_eV_per_atom": -2.78, "energy_above_hull_meV_per_atom": 0, "cohesive_energy_eV_per_atom": 5.68, "band_gap_eV": 2.48, "gap_is_direct": false, "least_direct_gap_eV": 2.55, "density_g_per_cm3": 6.51, "volume_Å3_per_atom": 14.36, "magnetic_order": "ferromagnetic", "kind_of_order_is_decided_in_this_method": false, "net_moment_μB_per_formula_unit": 7.0, "dimensions_of_bonding": 3, "is_polar": false, "nearest_neighbours_Å": {"Rh–O": 2.09, "Gd–O": 2.31, "Sr–O": 2.54}, "neighbours": {"Sr": "8 O at 2.54 to 2.74 Å", "Gd": "6 O at 2.31 Å [GdO₆ trigonal prism]", "Rh": "6 O at 2.09 Å [RhO₆ octahedron]", "O": "1 Rh at 2.09 Å, 1 Gd at 2.31 Å and 4 Sr at 2.54 to 2.74 Å"}, "shortest_distances_of_other_pairs_Å": {"Gd–Rh": 2.85, "Sr–Rh": 3.24, "Sr–Gd": 3.62, "Sr–Sr": 3.64}, "lowest_mixture_of_other_formulas": [{"formula": "Sr4RhO6", "space_group": "R-3c", "share_of_atoms": 0.75, "formation_energy_eV_per_atom": -2.512, "structure_is_from": "the Materials Project"}, {"formula": "Gd2O3", "space_group": "Ia-3", "share_of_atoms": 0.227, "formation_energy_eV_per_atom": -3.722, "structure_is_from": "the Materials Project"}, {"formula": "Rh", "share_of_atoms": 0.023}], "energy_above_that_mixture_meV_per_atom": -50}, "structure": {"cell": {"a": 9.793, "c": 11.413}, "sites": [["Sr", "18e", 0.3697, 0, 0.25], ["Gd", "6a", 0, 0, 0.25], ["Rh", "6b", 0, 0, 0], ["O", "36f", 0.0231, 0.1805, 0.3896]], "relaxed_in": "r²SCAN", "before_relaxation": {"source": "a calculated one from the Materials Project", "space_group": "R-3c", "cell": {"a": 9.806, "c": 11.426}, "sites": [["Sr", "18e", 0.3694, 0, 0.25], ["Gd", "6a", 0, 0, 0.25], ["Rh", "6b", 0, 0, 0], ["O", "36f", 0.0231, 0.1804, 0.3896]]}}, "notes_on_the_results": {"notes": ["Another state ties with parallel spins, which are shown by convention.", "The lowest orders that were compared lie within 1 meV per magnetic atom of each other, so in this method the crystal would order only below about 10 K, if at all, unless other pairs of spins couple more strongly.", "Through its 8 O, Sr shares faces with 4 Sr and 2 Rh, edges with 4 Sr and 3 Gd, and corners with 4 Sr, 2 Gd and 2 Rh. Through its 6 O, Gd shares faces with 2 Rh, edges with 9 Sr, and corners with 6 Sr. Through its 6 O, Rh shares faces with 6 Sr and 2 Gd, and corners with 6 Sr.", "The formation energy is relative to fcc Sr (ferromagnetic in r²SCAN, unlike the real metal; the moments lower that metal by about 8 meV per Sr atom), ferromagnetic hcp Gd, fcc Rh and O₂ molecules.", "The relaxed crystal is itself among the listed phases, one from the Materials Project, and the Materials Project or the COD lists a sample in its space group.", "The magnetic order is undecided, since the lowest states are too close to rank with confidence.", "The gap depends on the order: in r²SCAN and on the same k-points, another state, with opposed spins and no net moment, has a gap that is 0.05 eV wider.", "The band gap is indirect, from Γ to a point near k = (0.57, 0, 0.25). Both edges of the gap belong to the majority spin. The least direct gap within one spin lies at Γ. Here k is in the reciprocal axes of the conventional cell."]}, "run_times": {"relaxation_and_ground_state": ["r²SCAN single point, 3 runs (22 atoms, 32 k-points, spin-polarised): from 20 s to 24 s (both of those: light settings) on 4 vCPUs (AMD EPYC), summing to 67 s.", "r²SCAN single point, 6 runs (spin-polarised): from 10 s (44 atoms, 16 k-points, light settings) to 31 s (22 atoms, 128 k-points) on 16 vCPUs (AMD EPYC), summing to 2.1 min.", "r²SCAN relaxation (22 atoms, 32 k-points, spin-polarised, 5 steps): 12 s on 16 vCPUs (AMD EPYC).", "r²SCAN single point with band energies, 2 runs (22 atoms, 128 k-points, spin-polarised): 22 s (bands at 26 k-points) and 26 s (bands at 43 k-points) on 16 vCPUs (AMD EPYC).", "Together these used 55 vCPU-minutes."]}}